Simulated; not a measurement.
{"formula": "Mg2CuAl", "space_group": "P4mm", "property": "optical response and colour of a metal", "method": {"name": "r²SCAN", "program": "dft", "known_error": "In our tests on 21 metals, its reflectance near 633 nm missed the measured one by 4 percentage points in the median, but by 19 to 28 in copper, TiN and AuAl₂, and in an earlier test by 38 in VN."}, "notes": ["The spectrum is that of independent particles, without local fields or spin–orbit coupling. The free electrons' damping isn't calculated, but taken as 0.1 eV. The transitions between bands are smeared by 0.1 eV, and their lifetimes, which would smooth peaks and dips, are left out.", "A reflectance is a flat surface's at normal incidence, and the colour is that of its mirror reflection in daylight. They and ε are means over polarisations. The film is free-standing and has that mean ε, and the sunlight is AM1.5G. The sphere is far smaller than the wavelength, and a value for a range is a mean over photon energy.", "r²SCAN puts the filled d bands of Cu too high, so any transitions from them begin too low, in a true metal by some tenths of an eV.", "The lowest plasmon is taken as the first energy at which ε₁ rises through zero with an ε₂ under 2, or under 5 if that zero is sharp. The strongest peak of energy loss can lie far higher. Over 8 eV ε₁ often grazes zero, so the plasmon can be many eV wide, and another zero could have counted. Its energy hasn't been tested against measurement."], "structure": {"cell": {"a": 3.014, "c": 7.625}, "sites": [["Mg", "1a", 0, 0, 0], ["Mg", "1b", 0.5, 0.5, 0.318], ["Cu", "1a", 0, 0, 0.5456], ["Al", "1b", 0.5, 0.5, 0.7245]], "relaxed_in": "r²SCAN", "starting_structure": "a calculated one from the Alexandria database"}, "values": {"unscreened_plasma_energy_of_free_electrons_eV": 7.88, "least_unscreened_plasma_energy_over_polarisations_eV": 7.72, "polarisation_of_plasmon_and_onset": "none, as they are those of the mean ε", "lowest_plasmon_eV": 12.86, "interband_onset_eV": null, "reflectance_percent": {"450 nm": 81, "550 nm": 80, "633 nm": 81, "650 nm": 81}, "permittivity_at_633_nm": {"ε1": -27, "ε2": 21}, "interband_ε2": {"0.5 eV": 61, "0.75 eV": 56, "1 eV": 54, "1.25 eV": 48, "1.5 eV": 31, "2 eV": 19, "3 eV": 6.7, "5 eV": 2.4}, "plasmonic_quality_−ε1/ε2_at_633_nm": 1.3, "colour_CIELAB": {"L*": 92, "a*": 1, "b*": 0, "C*": 1}, "sunlight_absorbed_by_an_opaque_piece_percent": 18, "daylight_through_a_10_nm_film_percent": 17, "width_of_hyperbolic_range_eV": 0.0, "absorption_of_a_small_sphere_in_water_um2_per_um3": {"400 to 700 nm": 7.7, "700 to 1350 nm": 2.0}, "mean_interband_ε2_from_800_to_2500_nm": 51}, "ground_state": {"method": "r²SCAN", "program": "dft", "energy_above_hull_meV_per_atom": 107, "magnetic_order": "none"}, "notes_on_the_results": {"notes": ["The free electrons' plasma energy is 7.88 eV (7.7 across c and 8.2 along c). With the transitions between bands, the lowest plasmon lies at 12.86 eV, where the mean ε₁ rises through zero and ε₂, with the free electrons' part, is 0.36.", "Up to 8 eV, the mean ε₂ of the transitions between bands has a local peak of 73 at 0.6 eV. It is already over 1 at 0.3 eV, the lowest energy that is looked at, so no onset is given. A clear window, in which it stays under 1 just above the plasmon, is looked for only where the plasmon lies under 5 eV.", "At 633 nm, depending on the polarisation, it reflects 79% across c and 84% along c, a contrast of 5 points.", "The absorption of a small sphere of it in water has no strong, clear peak between 0.5 and 5 eV, but rises to 177 μm² per μm³ by 5 eV. The sphere's plasmon needs ε₁ near −3.5 and a small ε₂."]}, "run_times": {"this_property": ["r²SCAN single point with independent-particle optics (4 atoms, 784 k-points, 196-point k-mesh for the optics, 45 bands, k·p interpolation between the k-points): 32 s on 4 vCPUs (Intel Xeon)."]}}